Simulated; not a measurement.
{"formula": "TlTaV2O8", "space_group": "Pnma", "property": "band gap", "method": {"name": "HSE06, without phonons or spin–orbit coupling, but for the values that name the coupling", "program": "dft", "known_error": "In our tests on 25 oxides of early transition metals to which it gave 2 to 4 eV, HSE06 missed the measured gap, mostly an edge of absorption, by 0.4 eV on average, and was usually too wide."}, "notes": ["HSE06's band edges were sought on its k-mesh, at points where the ground state's bands lie at or near their edges, and where its own levels pointed to a narrower gap. So a place that symmetry doesn't fix is usually taken from those bands, and is only rough.", "The change that spin–orbit coupling makes to the gap is from HSE06 made self-consistent with it.", "Coordinates of k are in the reciprocal axes of the conventional cell."], "values": {"band_gap_eV": 3.94, "gap_type": "direct", "valence_top_at": "near k = (0, 0.22, 0)", "conduction_bottom_at": "near k = (0, 0.22, 0)", "least_direct_gap_eV": 3.94, "band_gap_with_spin_orbit_eV": 3.92, "least_direct_gap_with_spin_orbit_eV": 3.92}, "structure": {"cell": {"a": 15.009, "b": 5.601, "c": 8.978}, "sites": [["Tl", "4c", 0.0967, 0.25, 0.061], ["Ta", "4c", 0.1588, 0.25, 0.5043], ["V", "4c", 0.3383, 0.25, 0.2537], ["V", "4c", 0.4386, 0.25, 0.8152], ["O", "4c", 0.0357, 0.25, 0.5829], ["O", "4c", 0.2798, 0.25, 0.4225], ["O", "4c", 0.4441, 0.25, 0.2869], ["O", "4c", 0.4592, 0.25, 0.6365], ["O", "8d", 0.1233, 0.0045, 0.3572], ["O", "8d", 0.1898, 0.0013, 0.6501]], "relaxed_in": "r²SCAN", "starting_structure": "a calculated one from the Materials Project"}, "ground_state": {"method": "r²SCAN", "program": "dft", "energy_above_hull_meV_per_atom": 0, "band_gap_eV": 3.08, "band_gap_with_spin_orbit_eV": 3.06, "magnetic_order": "none"}, "notes_on_the_results": {"notes": ["The valence bands are as high at Γ, to within 0.01 eV."]}, "run_times": {"this_property": ["HSE06 single point with band energies (48 atoms, 8 k-points, bands at 7 k-points): 30 s on 32 vCPUs (AMD EPYC).", "HSE06 single point with band energies (48 atoms, 6 k-points, bands at 2 k-points): 34 s on 16 vCPUs (AMD EPYC).", "HSE06+SOC single point with band energies (48 atoms, 6 k-points, bands at 2 k-points): 2.6 min on 32 vCPUs (AMD EPYC).", "Together these used 1.8 vCPU-hours."]}}